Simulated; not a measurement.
{"formula": "C3H4N4", "space_group": "P-1", "property": "lattice thermal conductivity", "of": {"temperature_K": 300}, "method": {"name": "the phonons' Boltzmann equation with three-phonon, four-phonon and isotope scattering, and wave-like tunnelling between branches, on forces from r²SCAN+rVV10", "program": "The DFT code, phono3py 4.13 and FourPhonon 1.3, with our own scripts for the force constants", "known_error": "In our tests near 300 K, some in PBEsol, crystals that were too anharmonic for this method or had imaginary modes came out at 0.3 to 4 times the measured value."}, "notes": ["An element's sites are numbered in the order in which the structure lists them.", "Wavevectors q are in the reciprocal axes of the conventional cell.", "The remaining notes are on the crystal's structure and ground state.", "In a crystal of molecules, the gap in r²SCAN+rVV10 was typically 35 to 45% narrower than by G₀W₀ in our tests."], "caution": "Some of these results are doubtful; see the notes after them.", "structure": {"cell": {"a": 5.042, "b": 6.057, "c": 6.766, "alpha": 85.29, "beta": 79.27, "gamma": 78.75}, "sites": [["C", "2i", 0.1083, 0.4871, 0.2024], ["C", "2i", 0.1925, 0.1226, 0.6876], ["C", "2i", 0.2929, 0.3228, 0.6353], ["H", "2i", 0.1941, 0.1479, 0.1654], ["H", "2i", 0.3088, 0.9577, 0.6475], ["H", "2i", 0.4522, 0.3021, 0.0473], ["H", "2i", 0.4967, 0.3212, 0.5471], ["N", "2i", 0.0583, 0.8721, 0.2083], ["N", "2i", 0.1441, 0.52, 0.687], ["N", "2i", 0.2115, 0.6792, 0.1495], ["N", "2i", 0.2704, 0.2948, 0.1427]], "relaxed_in": "r²SCAN+rVV10", "starting_structure": "a measured one from the Crystallography Open Database"}, "values": {"conductivity_W_per_m_K": null}, "ground_state": {"method": "r²SCAN+rVV10", "program": "dft", "energy_above_hull_meV_per_atom": 246, "magnetic_order": "none"}, "notes_on_the_results": {"notes": ["The conductivity isn't settled, since the calculation gives its phonons a mean width of 12.4% of their frequencies, which is too wide for the method, whose limit is 8%. That width may be the method's error, since the crystal has stiff bonds, with phonons up to 3357 cm⁻¹, and where such bonds swing, as in a molecular ion, this method can overstate four-phonon scattering. Without four-phonon scattering, whose calculated rates are unsure once they are so high, the mean width would be 2.3%. The fitted force constants give no imaginary phonon.", "Much of the heat would pass by tunnelling between modes, which this method overestimates in a crystal of weakly bound layers, chains or molecules. The solution itself came to 1.57 W/(m K), as a mean over directions. That and the figures below may be far off, and count as no values. In our tests, crystals that were too anharmonic mostly came out at 0.4 to 0.9 times their measured conductivities, but CuI at 4 times. The force constants were fitted to the forces in 142 randomly displaced supercells, with Born charges found by perturbation theory with r²SCAN.", "By direction, the solution came to 1.80 W/(m K) along a, 1.95 along b and 0.77 along c, and its principal values are 0.53, 1.86 and 2.33. The lowest lies 22° from c. Across weak bonds the value is the least sure: in three layered crystals, other random supercells moved it by 11 to 24%, and the ratio of the best direction to the worst by up to 37%. The middle principal value, 1.86, may be too high, since 48% of it is tunnelling between modes, which this method overestimates across weakly bound chains or molecules.", "The heat capacity is 1.71 MJ/(m³ K). In displacements as large as classical thermal motion's, the cubic forces are 12% of the harmonic ones. The strongest bonds set that figure, which says little of a loosely held atom. Over all the modes, most of which carry little heat, the phonons' widths are on average 12.4% of their frequencies, and would be 2.3% without four-phonon scattering. Four-phonon collisions make 34% of the scattering of those that carry the heat.", "Half of the heat is carried by phonons below 48 cm⁻¹, and nine tenths below 127, in a spectrum that reaches 3357 and whose widest gap runs from 1695 to 3141. Half is carried by free paths of over 6.8 nm, in modes that hold 1.4% of the heat capacity. Half is carried by phonons that are faster than 2.6 km/s, and half by those that live longer than 2.3 ps. These medians follow whichever modes still carry the heat, so more scattering can raise them. Those figures are of the mean over directions. In the worst one, half of the heat is carried by modes that hold 0.36% of the heat capacity, and the carriers' velocities have a median component that way of 1.9 km/s, and their lifetimes a median of 2.5 ps. In the best, those are 0.86%, 2.2 km/s and 2.2 ps.", "By frequency, 35% of the heat is carried below 40 cm⁻¹, and from there, in steps of 20 cm⁻¹, the shares are 30, 13, 7, 4, 2, 2, 1 and 1%, with 5% above 200. By branch, counted from the lowest at each wavevector, the first 6 carry 29, 29, 19, 7, 2 and 2%, and the other 60 together 12%.", "These are the 8 modes with the largest shares of the heat on this mesh of 245 wavevectors, each with its number of equivalent wavevectors, its frequency, speed and lifetime, and their joint share: branch 2 at q = (0, 1/7, 0), ×2, 27 cm⁻¹, 3.5 km/s, 10 ps, 3.7%; branch 1 at q = (0, 0, 1/5), ×2, 21 cm⁻¹, 3.1 km/s, 8.9 ps, 3.5%; branch 2 at q = (1/7, 0, 0), ×2, 27 cm⁻¹, 3.4 km/s, 8.0 ps, 3.4%; branch 3 at q = (0, 1/7, 0), ×2, 48 cm⁻¹, 5.9 km/s, 3.1 ps, 3.2%; branch 1 at q = (1/7, 0, 0), ×2, 21 cm⁻¹, 2.8 km/s, 7.3 ps, 2.2%; branch 2 at q = (1/7, 0, 1/5), ×2, 26 cm⁻¹, 3.1 km/s, 5.9 ps, 2.1%; branch 1 at q = (1/7, 1/7, 0), ×2, 21 cm⁻¹, 2.4 km/s, 10 ps, 2.0%; branch 3 at q = (0, 1/7, −1/5), ×2, 61 cm⁻¹, 5.7 km/s, 1.7 ps, 1.6%. The modes nearest Γ also stand for the longer waves that the mesh misses, so their shares, and those of the lowest frequencies, depend on the mesh. The four-phonon rates are sampled at random, so the lifetime and share of a mode that is scattered mostly that way can be far off.", "It would be 49% higher without four-phonon scattering, the same with one isotope of each element, and the same by relaxation times, which treat every collision as resisting the flow. Tunnelling between modes gives 45% of it, or 0.70 W/(m K), which is left out of the shares of the heat above. Our own correction for the longest sound waves, which phono3py's mesh samples poorly, gives 9% of the conductivity. In grains of 100 nm, whose walls scatter every phonon, it is 1.49 W/(m K), or 95% as much. That includes 0.70 W/(m K) of tunnelling, which was calculated again with the walls' scattering added to the modes' widths. Of the heat in those grains, tunnelling aside, half is carried below 50 cm⁻¹ and nine tenths below 140, and the lowest three branches carry 75%. With tunnelling, the conductivity within such a grain is 1.70 W/(m K) along a, 1.85 along b and 0.71 along c. Tunnelling isn't calculated again for the mean values without four-phonon scattering and with one isotope of each element, but is held at 0.70 W/(m K).", "By the fitted force constants, the lowest optical mode at Γ is 77 cm⁻¹, with 53% of its kinetic energy on N (19% on N1 and 12% on N3) and 42% on C (20% on C2 and 12% on C3); and the lowest mode of the waves that double the cell, at q = (1/2, 0, 0), is 34 cm⁻¹, moving the atoms mostly along b, with 57% of its kinetic energy on N (15% on N2 and 14% on N4) and 38% on C (13% on C3 and 13% on C2). Under 40 cm⁻¹ the fit can be off by tens of cm⁻¹, and can hide a weak instability. A mode can be low because its atoms are heavy, so these shares needn't show which atom is held most loosely.", "At 300 K its phonons are strongly damped. Heat then also shifts their frequencies, which is left out, and can change the value by a third or more. The widths and the four-phonon share may be too high, and the conductivity too low, since the crystal has stiff bonds, with phonons up to 3357 cm⁻¹, and where such bonds swing, as in a molecular ion, this method can overstate four-phonon scattering. Hydrogen's zero-point motion is large, and its effect on the force constants is left out. In our test, r²SCAN gave LiH 1.5 times its measured conductivity, and NaH 3 times a pressed pellet's.", "A separate calculation of its harmonic spectrum, by frozen waves, found no imaginary mode at its own wavevectors.", "The remaining notes are on the crystal's structure and ground state.", "Its volume ends 8% smaller than in the measured structure from which it began. The calculation leaves out thermal and zero-point expansion."]}, "run_times": {"this_property": ["Drawing of randomly displaced supercells: 4 s on 4 vCPUs (AMD EPYC).", "r²SCAN+rVV10 single point, 144 runs: from 3 s (88 atoms, 4 k-points) to 21 s (110 atoms, 6 k-points) on 16 vCPUs, summing to 21 min.", "r²SCAN+rVV10 single point, 2 runs (66 atoms, 4 k-points): 7 to 12 s each on 4 vCPUs (Intel Xeon).", "r²SCAN DFPT permittivity and Born charges with their ground state (22 atoms, 80 k-points, further k-points of its own for the field's response): 15 s on 16 vCPUs (Intel Xeon).", "phono3py and FourPhonon, phonon Boltzmann transport with three-phonon scattering and randomly sampled four-phonon processes, after a fit of force constants to given forces (22 atoms, 245 three-phonon q-points): 18 min on 16 vCPUs (AMD EPYC).", "Together these used 11 vCPU-hours."]}}